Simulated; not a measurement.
{"formula": "CaMg3(CO3)4", "space_group": "R32", "property": "point defect", "of": {"defect": "Ca on Mg's site"}, "method": {"name": "r²SCAN supercell at one k-point, searched from several starting structures in PBEsol, corrected for its size, and set against HSE06's band edges", "program": "VASP 6.6.1, with our DFT code for the band edges and the permittivity, and pydefect 0.10.1 for the correction", "known_error": "This sort of defect wasn't checked systematically, but donors' levels deeper than 0.1 eV were 0.4 eV from measured ones on average, and anion vacancies' 0.6 eV; formation energies were 0.5 eV off for Schottky and Frenkel pairs, nearly all in halides, and a like calculation of neutral oxygen vacancies was 0.8 eV off."}, "notes": ["Charges from +2 to −2 were calculated, in a supercell of 80 atoms whose images lie 9.5 Å apart. There, at one mean-value k-point, away from Γ, VASP relaxed 16 defect structures with PBEsol, and then, with r²SCAN, the best at each charge that the defect held. A relaxation stops, often at its first step in the second functional, once it is predicted to gain under 4 meV more in the first or 8 meV in the second, and that gain is counted. One that runs out of steps may have up to 50 meV left. The size correction (after Kumagai and Oba) uses a static permittivity of 7.8 to 8.5 by axis.", "An electron that might trap itself beside it wasn't sought. This Ca has its usual valence at a charge of 0, so at −2 the last electrons may be trapped on the host's atoms beside it. Only the nearest neighbours are listed, so longer bonds may be left out.", "The remaining notes are on the crystal's structure and ground state.", "The gap in r²SCAN is typically 20 to 30% too narrow, by our tests."], "caution": "Some of these results are doubtful; see the notes after them.", "values": {"stable_charges": null, "transition_levels": null, "formation_energy_with_fermi_level_at_valence_band_top_eV": null, "formation_energy_with_fermi_level_in_mid_gap_eV": null}, "structure": {"cell": {"a": 9.507, "c": 7.773}, "sites": [["Ca", "3a", 0, 0, 0], ["Mg", "9d", 0.5438, 0, 0], ["C", "3b", 0, 0, 0.5], ["C", "9e", 0.4553, 0, 0.5], ["O", "9e", 0.5909, 0, 0.5], ["O", "9e", 0.8649, 0, 0.5], ["O", "18f", 0.0106, 0.2088, 0.1826]], "relaxed_in": "r²SCAN", "starting_structure": "a measured one from the Crystallography Open Database"}, "ground_state": {"method": "r²SCAN", "program": "our DFT code", "energy_above_hull_meV_per_atom": 5, "magnetic_order": "none"}, "notes_on_the_results": {"notes": ["The band edges are HSE06's, by our DFT code, 7.0 eV apart. Aligned by the mean electrostatic potential, HSE06's valence-band top lies 0.93 eV below r²SCAN's, and its conduction-band bottom 0.46 eV above r²SCAN's, whose gap is 5.64 eV with the supercell's settings. Unless it is said below, a deep level stays put while those edges move, so its depth changes by that edge's shift.", "The defect's levels aren't settled, since at a charge of +2 a run didn't finish or didn't settle.", "The study goes on without counting those runs of the defect, so none of the numbers below is settled. As the Fermi level rises through the gap, the defect's charge goes from +1 to 0, then −1, then −2. (+1/0) lies 1.10 eV above the valence-band top and 5.94 eV below the conduction-band bottom: its hole traps itself on and around one O (one with 1 C and 2 Mg neighbours). That comes from the closed shell's own orbital, counted from the band edge, which avoids the self-interaction that spreads such a carrier. This level moves with that edge, so HSE06's shift is no part of its depth. This study doesn't try the perfect crystal, which may trap a hole as deeply by itself. (0/−1) lies 6.09 eV above the valence-band top and 0.94 eV below the conduction-band bottom. (−1/−2) lies 6.11 eV above the valence-band top and 0.93 eV below the conduction-band bottom.", "At a charge of 0, it has 6 O at 2.24 to 2.30 Å, where Mg had 6 O at 2.03 to 2.10 Å. At a charge of −1, with one unpaired electron and 48% of the atoms' spin on one C, it has 6 O at 2.25 to 2.34 Å and 1 C at 2.68 Å, where Mg had 6 O at 2.03 to 2.10 Å, and one O atom has moved 0.7 Å off its site. At a charge of −2, it has 6 O at 2.27 to 2.40 Å and 1 C at 2.43 Å, where Mg had 6 O at 2.03 to 2.10 Å, and lies 0.3 Å off the site, and one O atom has moved 0.9 Å off its site. At a charge of +1 the defect has the trapped hole. 47% of its orbital is on one O, with 46% in all on two more O nearby. The first O's bond to C, of 1.28 Å, hardly changes, and its 2 bonds to Mg, of 2.07 Å, lengthen by between 0.14 and 0.19 Å.", "Formation energy, not settled: 0.68 eV with the Fermi level in mid-gap (−0.42 eV at the valence-band top and −1.19 eV at the conduction-band bottom), under the conditions of growth that favour the defect most, with chemical potentials, counted from the elements at 0 K, of −6.09 eV for Ca and −4.91 eV for Mg, in equilibrium with solid MgCO₃ from the Materials Project and solid CaMg(CO₃)₂ from the Materials Project. Where the energy is below zero, the defect would form until it had moved the Fermi level. These energies put the crystal 5 meV per atom above its competing phases of other formulas, which is within the functional's error, so it is taken as level with them, which narrows the chemical potentials' range or fixes them.", "At a charge of +1 the defect can capture an electron from the conduction-band bottom, which frees 5.94 eV. Its luminescence isn't settled, since its levels aren't, so these numbers are only for information. The atoms then move, by 2.2 amu^½ Å in mass-weighted distance, and give 1.36 eV to phonons, so the emission peaks at 4.57 eV. Of that relaxation, 0.50 eV is the correction for the cell's size, mostly for the ions' polarisation beyond it. The motion and its forces are only those within the cell. By the forces that set off that motion, the phonons' mean energy is 93 meV, and so the Huang–Rhys factor is 15. That makes the band 0.84 eV wide at half its height in the cold, and 0.86 eV at 300 K. The two states' parabolas cross 3.8 eV up, which is the classical barrier to capture without light. Any error in HSE06's gap passes into these energies.", "At a charge of +2 at least one starting structure didn't settle, or rearranged the whole cell, and is left out."]}, "run_times": {"this_property": ["Our DFT code, r²SCAN single point (20 atoms, 54 k-points): 12 s on 4 vCPUs (AMD EPYC).", "Our DFT code, HSE06 single point with band energies (20 atoms, 3×3×3 k-mesh, bands at 4 k-points): 36 s on 16 vCPUs (AMD EPYC).", "Our DFT code, r²SCAN single point with band energies (20 atoms, 100 k-points, bands at 4 k-points): 14 s on 4 vCPUs (AMD EPYC).", "Our DFT code, r²SCAN DFPT Γ-point phonons, permittivity and Born charges with their ground state (20 atoms, 54 k-points, further k-points of its own for the field's response): 31 s on 16 vCPUs (AMD EPYC).", "pydefect, finite-size charge corrections, 22 runs: 2 to 4 s each on 4 vCPUs, summing to 58 s.", "Its runs, timed or not, include those on the perfect crystal, and any on an element, but not those behind its hull of competing phases."]}}